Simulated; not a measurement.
{"material": "amorphous SiO₂/largely crystalline HfO₂ with an oxide layer of 75% P and 25% In", "family": "dipole layers between amorphous silica and largely crystalline hafnia", "design": {"dopant": "P", "codopant": "In", "share": 25}, "added_cations_1e14_per_cm2": {"In": 1.81, "P": 5.44}, "method": "Learned potentials made this structure. NEP89 quenched the two films, and PET-MAD relaxed them, and then, with every mass set to 25 u, melted the middle of the stack at 5000 K, held it at 3200 K for 4.5 ps, cooled it to 1400 K in 9 ps and then to 100 K, and relaxed it. r²SCAN at 500 eV (PAW, Γ point, dipole correction) then relaxed it for up to 12 steps, towards 0.12 eV/Å. Atoms tagged 0 stayed where the potentials put them, and those tagged 2 moved as one body. The undoped stacks' and crystalline oxides' values were calculated beforehand in the DFT code, with the same PAW files. A threshold shift is the vacuum step of a blank, which is the same stack with a layer of HfO₂, less this stack's. In trials with P alone, no chain of bonds joined the silica to the hafnia in 3 of 16 cells. The shift of such a cell is that of two separate faces with the oxide between them, and not of a bonded gate stack.", "check_against_measurements": "This method missed its check: for six elements, differences between mean shifts were 0.32 V off, where 0.25 was allowed and predicting no change gives 0.44. That supports a large change's direction, and not its size. The other quantities are unchecked. No measured shift was compared for In. No measured shift was compared for P.", "limits": "There is no silicon channel, gate metal or fixed charge, and the layer was put at the interface by hand. The potentials have no explicit long-range electrostatics. PET-MAD's energies favour large dipoles more than r²SCAN's do, so it probably exaggerates differences between layers. The slab's free faces can set its gap. The melt's height is fixed by an assumed volume for each oxide, which the added thickness mostly repeats.", "note": "This is one small glass. Its step scatters from glass to glass by 0.6 to 1.2 V, depending on the layer, so only the mean of many is a prediction. A state's shares are as the DFT code divides it among the atoms, and another division would give other shares.", "zero_of_the_shifts": "The blank only adds HfO₂ to HfO₂, which should shift nothing, yet its vacuum step lies 0.26 ± 0.05 V from that of the stack with no layer, for an unknown cause. So the zero of these shifts is unsure by about that much, and those from the blank were mostly more negative than the measured ones.", "threshold_shift_of_all_cells_V": {"mean": -0.354, "standard_error": 0.098, "cells": 124, "mean_from_the_stack_with_no_layer": -0.081}, "r2SCAN": {"vacuum_step_hafnia_less_silica_eV": -0.486, "slab_gap_eV": 3.99, "highest_filled_state_shares": {"Si": 0.0, "O": 0.95, "Hf": 0.04, "P": 0.0, "In": 0.0}, "lowest_empty_state_shares": {"Si": 0.0, "O": 0.52, "Hf": 0.15, "P": 0.02, "In": 0.31}, "threshold_shift_V": -1.489, "largest_force_left_eV_per_angstrom": 0.344, "dopants": {"In": {"effective_coordination_number": 4.8, "oxygen_bond_angstrom": 2.11, "share_of_its_oxygens_on_Si": 0.0, "share_of_its_oxygens_on_Hf": 0.78}, "P": {"effective_coordination_number": 3.94, "oxygen_bond_angstrom": 1.533, "share_of_its_oxygens_on_Si": 0.17, "share_of_its_oxygens_on_Hf": 0.75}}, "Si_O_Si_bridges": 46, "oxygens_on_one_Si": 4, "O_O_bonds": 0}, "structure_from_the_learned_potentials": {"cell_angstrom": [10.5, 10.5, 30.0], "elements": "Si Si O O O Si O Si Si O O Si O O Si O O O O O O Si O O Si Si Si Si O O O Si O O O O Si O Si O O O O O Si O O O Si O O Si O Si O O Si O O O Si O Si O O O O O Si O Si O O O O Hf O Hf O Hf O O Hf O Hf Hf O O Hf O O O Hf O Hf O Hf O O O Hf O Hf O Hf Hf O Hf O O O O O O O O O O O O Hf O O O O Hf Hf O O Hf O O O Hf Hf Hf O Hf O O Hf O O O O O O O O P O In O O O O P O O O O P O O P In O O P P", "tags": "01101100010001111011011010111101100111011111110010010011101000001100010021211111222212222112121221111122111221211121212122121212122221222111221111111111111111111111111111", "positions_angstrom": [[5.265, 9.789, 6.282], [7.56, 5.742, 9.272], [1.677, 5.982, 13.548], [4.364, 3.748, 6.686], [8.5, 5.024, 10.363], [1.171, 4.854, 12.546], [2.082, 4.79, 7.337], [4.171, 7.804, 8.295], [0.012, 1.104, 7.009], [4.142, 9.977, 11.84], [4.382, 6.175, 8.014], [0.307, 8.926, 6.017], [2.952, 1.602, 7.492], [9.963, 1.39, 13.433], [9.698, 8.319, 11.478], [8.473, 3.519, 13.026], [6.786, 5.466, 12.38], [5.263, 8.869, 7.659], [10.038, 2.918, 11.088], [9.713, 9.833, 12.075], [6.665, 4.502, 8.807], [4.37, 8.42, 11.453], [1.801, 2.934, 9.205], [0.81, 10.486, 6.12], [0.215, 0.002, 13.175], [8.231, 9.89, 6.254], [1.921, 7.484, 13.038], [6.966, 6.948, 11.744], [2.268, 4.216, 11.58], [1.711, 0.277, 12.56], [0.596, 0.721, 8.507], [7.037, 3.866, 12.456], [0.515, 3.698, 13.432], [3.448, 6.298, 5.646], [4.139, 8.991, 5.356], [8.433, 7.525, 12.123], [3.036, 0.639, 11.67], [6.69, 3.056, 11.067], [2.056, 1.378, 8.825], [3.246, 7.525, 12.169], [9.494, 8.226, 9.855], [2.206, 8.346, 14.406], [6.749, 6.834, 10.129], [4.258, 4.638, 13.05], [9.967, 4.396, 10.379], [3.688, 2.082, 12.073], [1.498, 8.148, 5.226], [10.365, 4.466, 8.813], [9.867, 2.812, 12.733], [6.758, 9.815, 5.595], [2.825, 8.132, 7.437], [5.818, 3.465, 9.727], [8.307, 6.558, 8.106], [2.994, 7.885, 5.829], [4.161, 8.128, 9.869], [2.704, 0.621, 10.075], [3.738, 3.69, 11.796], [8.932, 0.849, 6.646], [0.66, 7.897, 12.109], [9.318, 9.075, 5.328], [3.603, 5.219, 6.907], [0.397, 2.699, 6.898], [4.455, 2.186, 7.293], [5.073, 0.924, 6.456], [4.507, 4.099, 10.435], [0.176, 5.432, 11.403], [5.297, 2.321, 8.692], [10.45, 8.149, 7.435], [1.056, 3.74, 8.007], [5.786, 7.986, 12.109], [9.045, 8.014, 8.265], [8.076, 9.159, 7.687], [1.982, 5.668, 24.714], [3.661, 8.775, 19.844], [8.977, 5.668, 24.711], [7.119, 0.46, 20.527], [7.298, 9.734, 18.929], [3.852, 7.116, 20.964], [2.431, 3.576, 18.775], [5.626, 3.281, 19.21], [8.97, 2.858, 24.77], [1.976, 0.417, 24.72], [0.228, 1.709, 24.348], [0.232, 0.456, 22.765], [9.067, 3.31, 19.376], [8.984, 9.547, 23.251], [8.982, 0.419, 24.722], [0.228, 3.182, 22.962], [3.729, 6.958, 24.346], [7.527, 0.825, 16.384], [5.754, 7.092, 20.952], [5.479, 8.108, 24.774], [7.243, 5.847, 20.571], [5.475, 0.417, 24.707], [1.707, 8.765, 19.082], [7.237, 0.45, 22.764], [1.98, 4.295, 23.243], [9.037, 4.51, 21.118], [1.694, 7.35, 20.749], [6.786, 3.268, 16.683], [0.145, 5.74, 17.004], [5.524, 9.806, 21.225], [8.975, 4.293, 23.245], [7.215, 5.704, 22.764], [0.173, 6.007, 20.548], [3.818, 0.256, 20.627], [0.538, 2.394, 19.886], [5.472, 4.297, 23.247], [1.982, 2.86, 24.771], [9.003, 7.034, 20.814], [1.979, 8.11, 24.772], [1.71, 4.353, 21.022], [1.818, 10.028, 21.032], [5.613, 4.358, 20.947], [7.234, 8.428, 22.962], [8.777, 1.739, 20.656], [5.474, 5.666, 24.725], [8.891, 9.77, 21.14], [3.717, 0.448, 22.759], [10.364, 4.82, 18.885], [5.48, 9.539, 23.243], [5.472, 2.858, 24.771], [0.298, 7.269, 18.601], [3.73, 8.424, 22.954], [9.112, 2.522, 17.45], [3.724, 1.708, 24.34], [2.784, 3.54, 16.758], [3.726, 3.172, 22.946], [2.754, 5.807, 16.968], [7.228, 6.957, 24.348], [0.232, 8.428, 22.952], [0.234, 5.705, 22.759], [7.222, 3.178, 22.952], [10.458, 0.52, 20.718], [0.232, 6.961, 24.342], [1.981, 9.546, 23.245], [3.734, 5.701, 22.763], [6.985, 6.258, 16.771], [7.349, 4.362, 19.104], [4.494, 10.271, 16.789], [7.225, 1.711, 24.342], [8.984, 8.108, 24.774], [3.52, 6.125, 19.29], [8.812, 5.583, 16.48], [6.111, 3.306, 13.708], [7.146, 1.871, 18.693], [7.206, 8.038, 16.124], [5.383, 1.611, 20.383], [7.492, 6.834, 18.677], [4.001, 5.986, 17.843], [5.715, 5.438, 15.069], [8.857, 8.379, 19.215], [1.015, 4.113, 16.294], [2.794, 2.11, 20.776], [0.253, 7.41, 15.678], [0.288, 9.759, 14.67], [1.095, 8.654, 15.495], [4.073, 3.503, 15.197], [0.006, 9.853, 19.098], [4.701, 4.591, 17.788], [2.865, 0.269, 18.66], [7.643, 2.135, 17.148], [4.982, 7.038, 17.411], [4.415, 2.059, 17.882], [5.072, 4.276, 14.37], [6.452, 9.652, 17.013], [1.691, 9.095, 16.811], [2.558, 1.47, 16.47], [3.598, 0.838, 17.402], [1.908, 3.115, 20.102]]}, "structure_after_r2SCAN": {"cell_angstrom": [10.5, 10.5, 30.0], "elements": "Si Si O O O Si O Si Si O O Si O O Si O O O O O O Si O O Si Si Si Si O O O Si O O O O Si O Si O O O O O Si O O O Si O O Si O Si O O Si O O O Si O Si O O O O O Si O Si O O O O Hf O Hf O Hf O O Hf O Hf Hf O O Hf O O O Hf O Hf O Hf O O O Hf O Hf O Hf Hf O Hf O O O O O O O O O O O O Hf O O O O Hf Hf O O Hf O O O Hf Hf Hf O Hf O O Hf O O O O O O O O P O In O O O O P O O O O P O O P In O O P P", "tags": "01101100010001111011011010111101100111011111110010010011101000001100010021211111222212222112121221111122111221211121212122121212122221222111221111111111111111111111111111", "positions_angstrom": [[5.265, 9.789, 6.282], [7.507, 5.786, 9.266], [1.68, 5.968, 13.425], [4.364, 3.748, 6.686], [8.455, 5.142, 10.378], [1.034, 4.862, 12.488], [2.082, 4.79, 7.337], [4.171, 7.804, 8.295], [0.012, 1.104, 7.009], [4.108, 10.022, 11.854], [4.382, 6.175, 8.014], [0.307, 8.926, 6.017], [2.952, 1.602, 7.492], [9.848, 1.489, 13.318], [9.645, 8.403, 11.425], [8.109, 3.404, 13.09], [6.764, 5.607, 12.458], [5.263, 8.869, 7.659], [9.808, 3.032, 11.091], [9.712, 9.97, 11.836], [6.665, 4.502, 8.807], [4.31, 8.472, 11.447], [1.784, 2.925, 9.205], [0.81, 10.486, 6.12], [0.138, 0.157, 12.983], [8.231, 9.89, 6.254], [1.823, 7.505, 12.992], [6.91, 7.038, 11.73], [2.01, 3.899, 11.646], [1.667, 0.433, 12.473], [0.596, 0.721, 8.507], [6.742, 3.996, 12.566], [0.126, 3.933, 13.42], [3.448, 6.298, 5.646], [4.139, 8.991, 5.356], [8.358, 7.669, 12.079], [3.033, 0.69, 11.623], [6.363, 3.266, 11.14], [2.056, 1.378, 8.825], [3.158, 7.621, 12.155], [9.481, 8.223, 9.821], [1.948, 8.364, 14.376], [6.665, 6.864, 10.115], [4.148, 4.792, 12.634], [9.895, 4.477, 10.344], [3.771, 2.109, 11.913], [1.498, 8.148, 5.226], [10.365, 4.466, 8.813], [9.578, 2.926, 12.721], [6.758, 9.815, 5.595], [2.825, 8.132, 7.437], [5.672, 3.557, 9.683], [8.307, 6.558, 8.106], [2.994, 7.885, 5.829], [4.12, 8.156, 9.861], [2.722, 0.591, 10.03], [3.575, 3.688, 11.564], [8.932, 0.849, 6.646], [0.558, 7.946, 12.098], [9.318, 9.075, 5.328], [3.603, 5.219, 6.907], [0.397, 2.699, 6.898], [4.455, 2.186, 7.293], [5.073, 0.924, 6.456], [4.218, 4.142, 10.142], [0.215, 5.532, 11.256], [5.297, 2.321, 8.692], [10.45, 8.149, 7.435], [1.056, 3.74, 8.007], [5.724, 8.059, 12.094], [9.045, 8.014, 8.265], [8.076, 9.159, 7.687], [0.997, 6.038, 24.295], [2.711, 9.162, 19.593], [7.992, 6.038, 24.291], [6.166, 0.83, 20.114], [6.369, 10.13, 18.497], [2.859, 7.398, 20.527], [1.451, 4.023, 18.341], [4.682, 3.686, 18.782], [7.986, 3.228, 24.351], [0.991, 0.787, 24.301], [-0.757, 2.079, 23.929], [-0.753, 0.826, 22.345], [8.096, 3.664, 19.021], [7.999, 9.917, 22.831], [7.997, 0.789, 24.302], [-0.757, 3.552, 22.542], [2.744, 7.328, 23.927], [6.56, 1.34, 15.947], [4.755, 7.473, 20.471], [4.494, 8.477, 24.354], [6.275, 6.257, 20.175], [4.49, 0.787, 24.287], [0.817, 9.044, 18.756], [6.252, 0.82, 22.345], [0.995, 4.665, 22.824], [8.077, 4.883, 20.722], [0.724, 7.684, 20.433], [5.68, 3.694, 16.494], [-0.794, 6.038, 16.661], [4.593, 10.206, 20.808], [7.99, 4.663, 22.825], [6.23, 6.074, 22.345], [-0.82, 6.369, 20.164], [2.872, 0.649, 20.229], [-0.41, 2.754, 19.45], [4.487, 4.667, 22.828], [0.997, 3.23, 24.352], [8.023, 7.418, 20.428], [0.994, 8.48, 24.353], [0.74, 4.728, 20.598], [0.853, 10.418, 20.626], [4.567, 4.774, 20.52], [6.249, 8.798, 22.542], [7.839, 2.1, 20.296], [4.49, 6.035, 24.306], [7.94, 10.132, 20.703], [2.732, 0.818, 22.34], [9.385, 5.161, 18.514], [4.495, 9.909, 22.824], [4.487, 3.228, 24.352], [-0.656, 7.59, 18.242], [2.745, 8.794, 22.534], [8.112, 3.068, 16.999], [2.739, 2.078, 23.921], [1.937, 3.948, 16.346], [2.741, 3.542, 22.526], [1.971, 6.15, 16.301], [6.244, 7.327, 23.929], [-0.753, 8.798, 22.532], [-0.751, 6.075, 22.34], [6.237, 3.548, 22.532], [9.524, 0.872, 20.29], [-0.753, 7.331, 23.923], [0.996, 9.916, 22.826], [2.749, 6.071, 22.343], [6.13, 6.784, 16.363], [6.406, 4.753, 18.776], [3.609, 10.75, 16.325], [6.24, 2.081, 23.923], [7.999, 8.478, 24.354], [2.319, 6.862, 18.619], [7.913, 6.013, 16.017], [5.75, 3.577, 13.824], [6.27, 2.255, 18.325], [6.403, 8.548, 15.698], [4.435, 1.99, 19.919], [6.575, 7.241, 18.277], [3.055, 6.481, 17.319], [4.99, 5.821, 14.782], [7.94, 8.776, 18.813], [0.113, 4.432, 16.004], [1.861, 2.515, 20.309], [-0.288, 7.577, 15.285], [0.086, 9.894, 14.438], [0.696, 8.716, 15.266], [3.36, 3.855, 14.785], [-0.887, 10.178, 18.677], [3.718, 5.093, 17.548], [1.995, 0.633, 18.236], [6.666, 2.597, 16.786], [4.098, 7.482, 16.915], [3.422, 2.517, 17.461], [4.547, 4.537, 14.152], [5.555, 10.129, 16.578], [1.142, 9.135, 16.64], [1.628, 1.855, 16.031], [2.665, 1.249, 16.979], [0.947, 3.504, 19.654]]}, "run_times": ["melt and quench of 2 cells with the learned potential PET-MAD, 64 runs (170 atoms): 2,141 to 4,055 s each on 4 vCPUs (AMD EPYC, Intel Xeon).", "r²SCAN relaxation, 128 runs (170 atoms): 120 to 1,456 s each on 16 vCPUs (AMD EPYC, Intel Xeon).", "HSE06 single point, 4 runs (170 atoms): 403 to 1,291 s each on 16 vCPUs (AMD EPYC, Intel Xeon)."]}